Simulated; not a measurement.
{"material": "amorphous Si₉₃Zr₇ oxide", "nominal_atomic_percent": {"O": 66.67, "Si": 31.0, "Zr": 2.33}, "how_its_cells_were_made": "The learned potential PET-MAD-S 1.6 cooled 6 melts of about 100 atoms (starting temperature 4400 to 4500 K) at 96 to 99 K/ps, with its pressure corrected to DFT's, to 45% of their starting temperature, and then to 300 K in a few ps. VASP, in r²SCAN+rVV10 without spin, then relaxed each glass's atoms and volume at 0 K. Springs kept the hot anions from pairing. So fast a quench leaves more disorder than a real glass has, and the composition may really crystallise or unmix.", "cell": "Number 6 of 6. One cell's values scatter about the glass's.", "atoms_in_the_cell": {"O": 66, "Si": 31, "Zr": 2}, "structure": {"method": "A learned potential's quench, last relaxed in r²SCAN+rVV10 by our DFT code.", "cubic_cell_side_angstrom": 11.424, "positions_angstrom": {"O": [[7.35, 0.66, 8.94], [2.47, 8.27, 0.7], [1.91, 0.86, 7.73], [0.58, 2.11, 9.58], [9.43, 10.55, 9.57], [2.49, 10.22, 3.32], [9.67, 0.59, 7.57], [3.27, 9.72, 10.03], [1.43, 9.66, 5.74], [10.83, 4.11, 10.69], [8.44, 4.11, 3.95], [5.21, 0.04, 10.37], [10.96, 8.54, 10.1], [7.81, 1.55, 3.69], [1.59, 7.73, 7.53], [7.21, 9.2, 11.03], [1.41, 5.36, 5.21], [2.59, 5.28, 7.75], [9.28, 6.39, 10.73], [8.29, 6.71, 4.39], [7.54, 0.55, 0.11], [3.58, 7.17, 4.56], [4.1, 9.68, 5.3], [3.98, 4.25, 5.76], [5.05, 6.03, 7.52], [0.05, 1.07, 5.79], [8.79, 5.7, 1.97], [10.23, 0.86, 2.87], [7.46, 6.37, 6.88], [9.44, 8.08, 0.93], [2.72, 0.83, 10.23], [0.59, 10.87, 9.47], [9.46, 1.88, 9.86], [6.94, 6.77, 0.43], [4.98, 3.4, 3.43], [6.1, 2.51, 10.32], [3.56, 3.17, 1.18], [1.22, 0.46, 1.79], [6.02, 5.53, 4.74], [10.95, 9.32, 7.58], [1.84, 2.91, 6.12], [6.62, 7.4, 9.22], [8.21, 10.56, 2.62], [2.46, 3.53, 3.61], [0.59, 5.86, 9.2], [6.74, 4.79, 9.07], [3.52, 1.21, 2.87], [3.55, 10.93, 0.94], [2.84, 7.11, 9.7], [3.61, 5.75, 1.52], [6.13, 8.05, 5.24], [4.62, 4.65, 10.7], [4.83, 7.95, 11.1], [2.6, 0.49, 5.31], [10.42, 10.8, 0.72], [0.22, 6.49, 0.25], [10.61, 5.6, 3.9], [9.26, 11.28, 5.04], [1.22, 7.14, 3.21], [4.59, 3.55, 8.31], [11.34, 7.53, 5.55], [2.0, 4.61, 11.11], [10.94, 1.97, 0.62], [4.76, 8.55, 2.9], [6.55, 3.1, 5.48], [9.13, 2.39, 5.8]], "Si": [[4.05, 4.79, 7.42], [0.46, 6.47, 4.43], [2.69, 11.4, 2.21], [5.54, 3.84, 9.65], [9.05, 5.54, 3.56], [1.58, 1.31, 6.24], [3.29, 8.26, 10.76], [3.63, 2.8, 2.73], [7.99, 2.78, 4.73], [10.47, 7.46, 11.16], [11.07, 0.62, 1.5], [3.7, 11.09, 10.76], [4.69, 8.34, 4.52], [1.9, 6.54, 8.54], [8.95, 0.61, 8.99], [8.49, 6.65, 0.72], [0.57, 5.22, 10.7], [1.45, 0.8, 9.26], [5.45, 4.06, 4.8], [0.59, 8.57, 6.58], [6.99, 6.7, 5.34], [6.53, 0.94, 10.33], [2.67, 10.33, 4.95], [10.84, 9.83, 9.13], [10.79, 2.51, 10.55], [6.54, 6.17, 8.2], [8.85, 0.29, 3.52], [6.38, 7.86, 10.76], [2.29, 4.05, 5.12], [9.9, 0.97, 6.04], [3.45, 4.61, 0.42]], "Zr": [[8.48, 10.3, 0.67], [3.08, 7.44, 2.46]]}}, "density": {"method": "The volume that VASP's r²SCAN+rVV10 gave after the learned potential's quench.", "known_error": "It was 4% from the measured density (root mean square) in 45 oxide glasses and dense films.", "g_per_cm3": 2.35}, "thermal_conductivity": {"method": "Calculated by the harmonic theory of Allen and Feldman, in r²SCAN+rVV10 without spin, by our plane-wave PAW DFT code. That relaxed the cell's atoms again at its volume, to 0.003 eV/Å, and found its force constants by perturbation theory, at 500 eV and Γ. They were interpolated to 4×4×4 wavevectors, with the long-ranged forces of the Born charges. A mode's diffusivity sums its couplings to the others by the heat flux, and we gave that sum's delta function a Gaussian's standard deviation of 1.5 meV, which is four spacings of the lower half of the modes. The modes have Bose–Einstein statistics, and the structure is frozen at every temperature. Anharmonicity, the long free paths of sound waves, any electrons' heat and a film's interfaces are left out.", "known_error": "It usually reads low, and it failed its check on films. For about 55 bulk oxide glasses at room temperature, it gave a median 0.8 of the measured value, and 0.65 to 1.1 for eight in ten. About a quarter of those were measured as diffusivities, which we multiplied by our own heat capacities. For 19 oxide and nitride films the median was 0.8 too, but that range was 0.5 to 1.6, and it predicted the changes between one laboratory's films no better than assuming none. In–Zn and In–Ga–Zn oxides read 0.45 to 0.75, and no oxide of Hf or Zr could be checked. Other temperatures are nearly unchecked, and the cold values can be much lower still, as Si₃N₄'s was at 100 K.", "at_300_k_w_per_m_k": 0.869, "along_x_y_and_z_at_300_k_w_per_m_k": [0.852, 0.812, 0.942], "by_temperature_w_per_m_k": {"100 K": 0.44, "150 K": 0.606, "200 K": 0.722, "250 K": 0.805, "300 K": 0.869, "400 K": 0.957, "500 K": 1.01, "600 K": 1.05}}, "dielectric_response": {"method": "Perturbation theory in r²SCAN+rVV10 by our DFT code, on a shifted 2×2×2 mesh, with the ions' part from the harmonic modes at Γ. One soft mode can dominate that part in a cell.", "known_error": "These weren't themselves checked against measurements. In 356 oxide cells both constants were a median 2% above those of a method in VASP, whose static constant erred by about 25% against measured oxides. That one was 1.6 to 1.8 times too high for five of nine films with much La or Zr, and only 0.4 to 0.6 of the four highest measured constants, those of Nb₂O₅, SrTa₂O₆, LaLuO₃ and a bismuth borate.", "electronic_dielectric_constant": 2.22, "static_dielectric_constant": 4.15, "mean_born_charges_e": {"O": -1.64, "Si": 3.23, "Zr": 4.11}}, "run_times": ["r²SCAN+rVV10 relaxation, perturbation theory with a field and Allen–Feldman sums in our DFT code (99 atoms): 405 s on 16 vCPUs (AMD EPYC)."]}